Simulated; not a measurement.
{"formula": "BaMn2O4", "space_group": "P2_1/m", "property": "magnetic ground state among collinear orders", "method": {"name": "r²SCAN+U (U = 1.7 eV on Mn)", "program": "dft", "known_error": "On oxides and halides with a U in our tests, it told rightly whether a magnet has a net moment or is an antiferromagnet in 158 of 184, missed measured ordered moments by 0.3 μB on average, and gave an order to 10 of 11 that really have none. Its competing phases and elements may have used one too. Put on one zero, their energies agreed within 0.13 meV per atom in nine of ten, but about one magnetic run in fifty ended in another state."}, "notes": ["The moments are spins alone, and a site's is that within a sphere whose radius is about 0.4 of its atom's shortest bond.", "A label such as Mn1 counts that element's sites, in the structure's order.", "In our tests on oxides, the gap in r²SCAN with a U missed measured ones by 0.5 eV on average, and was about as often too wide as too narrow."], "caution": "Some of these results are doubtful; see the notes after them.", "structure": {"cell": {"a": 5.696, "b": 4.641, "c": 7.52, "beta": 100.88}, "sites": [["Ba", "2e", 0.2264, 0.25, 0.4091], ["Mn", "2e", 0.3484, 0.25, 0.8843], ["Mn", "2e", 0.8456, 0.25, 0.8951], ["O", "2e", 0.0442, 0.25, 0.7098], ["O", "2e", 0.1433, 0.25, 0.0625], ["O", "2e", 0.5601, 0.25, 0.7085], ["O", "2e", 0.6379, 0.25, 0.0652]], "relaxed_in": "r²SCAN+U (U = 1.7 eV on Mn)", "starting_structure": "a calculated one from the Open Quantum Materials Database"}, "values": {"magnetic_order": "antiferromagnetic", "kind_of_order_is_decided_in_this_method": true, "net_moment_μB_per_formula_unit": 0.0, "site_moments_μB": {"Mn1": [3.34, -3.34], "Mn2": [3.26, -3.26]}, "list_of_orders": [{"order": "the ground state's order (spins opposed in all of the Mn1–Mn2 pairs at 2.83 Å, all at 2.88 Å, all of the Mn1–Mn1 pairs at 4.67 Å, all of the Mn2–Mn2 pairs at 4.67 Å and all of the Mn1–Mn2 pairs at 7.46 Å)", "energy_meV_per_magnetic_atom": -70}, {"order": "spins opposed in all of the Mn1–Mn2 pairs at 2.83 Å, all at 2.88 Å, all of the Mn1–Mn1 pairs at 4.67 Å, all of the Mn2–Mn2 pairs at 4.67 Å and none of the Mn1–Mn2 pairs at 7.46 Å", "energy_meV_per_magnetic_atom": -70}, {"order": "spins opposed in all of the Mn1–Mn2 pairs at 2.83 Å, none at 2.88 Å, all of the Mn1–Mn1 pairs at 4.67 Å, all of the Mn2–Mn2 pairs at 4.67 Å and none of the Mn1–Mn2 pairs at 7.46 Å", "energy_meV_per_magnetic_atom": -55}, {"order": "parallel spins", "energy_meV_per_magnetic_atom": 0}]}, "ground_state": {"method": "r²SCAN+U", "program": "dft", "energy_above_hull_meV_per_atom": 11}, "notes_on_the_results": {"notes": ["By their coarse meshes of k-points, the list's energies can be several meV off.", "Only estimates put some other structures of this formula higher, so one may still be lower. They rest partly on a stored DFT result in the DFT code's r²SCAN+U+rVV10, shifted by a fit to the scale of the DFT code's r²SCAN+U, and partly on structures that a learned potential relaxed, and DFT didn't.", "Spins are opposed in all of the Mn1–Mn2 pairs at 2.82 Å and in all at 2.88 Å. The spins form alternating (210) layers, 2.4 Å apart. The pairs that O bridges at over 140° are Mn–O–Mn at 4.64 Å (162 to 165°), all opposed.", "This is the lowest state found from 26 collinear starts. The list's distances and energies, per Mn, are from rougher runs with fewer k-points, on the structure relaxed from parallel spins. With the two compared states relaxed and with the full k-points, this state lies 72 meV per Mn below parallel spins. The list leaves out further states, from −55 up.", "The electrons with a U may settle in several states, and this is the lowest that a search found in this cell."]}}